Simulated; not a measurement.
{"formula": "BaWO4", "space_group": "I4_1/a", "property": "relaxed structure and ground state", "method": {"name": "revPBE+D3", "program": "dft", "in_general": "The crystal is relaxed with density functional theory in a plane-wave PAW code, using revPBE+D3, with spin. That is revPBE, a GGA functional, with the D3(BJ) correction for dispersion forces. DFT starts from a learned potential's guess (PET-MAD or PET-OMat) where that lies near the starting structure, and from the starting structure too where the guess goes far. A few collinear magnetic orders are tried wherever a moment survives, and the relaxation keeps the starting symmetry unless such an order lowers it. All this is at 0 K, for perfectly ordered crystals, without zero-point energy, spin–orbit coupling or a Hubbard U."}, "structure": {"origin_choice": 2, "cell": {"a": 5.662, "c": 12.792}, "sites": [["Ba", "4a", 0, 0.25, 0.125], ["W", "4b", 0, 0.25, 0.625], ["O", "16f", 0.1237, 0.0176, 0.7033]], "relaxed_in": "revPBE+D3", "starting_structure": "a calculated one from the Materials Project", "before_relaxation": {"space_group": "I4_1/a", "origin_choice": 2, "cell": {"a": 5.667, "c": 12.739}, "sites": [["Ba", "4a", 0, 0.25, 0.125], ["W", "4b", 0, 0.25, 0.625], ["O", "16f", 0.1255, 0.0193, 0.7036]]}}, "values": {"volume_Å3_per_atom": 17.09, "density_g_per_cm3": 6.24, "formation_energy_eV_per_atom": -2.607, "band_gap_eV": 4.76, "least_direct_gap_eV": 4.77, "magnetic_order": "none"}, "notes_on_the_results": {"notes": ["Relaxed BaWO₄: space group I4_1/a, 12 atoms in the primitive cell, 17.09 Å³ per atom, 6.24 g/cm³", "Neighbours: Ba has 8 O (4 at 2.76 and 4 at 2.80 Å) [BaO₈ triangular dodecahedron]. W has 4 O at 1.80 Å [WO₄ tetrahedron]. O has 1 W at 1.80 Å and 2 Ba at 2.76 and 2.80 Å.", "Formation energy: −2.607 eV per atom, from bcc Ba (space group Im-3m), bcc W (space group Im-3m) and O₂ molecules.", "Magnetism: no moments survive from a start with parallel spins.", "Band gap (revPBE+D3): 4.76 eV, indirect, from Γ to the zone-boundary point k = (0, 0, 1). The least direct gap is 4.77 eV, at Γ. Here k is in the reciprocal axes of the conventional cell."]}, "run_times": {"this_calculation": ["revPBE+D3 single point, 2 runs (12 atoms): 6 s (4×4×4 k-mesh, spin-polarised) and 7 s (200 k-points) on 4 vCPUs (AMD EPYC).", "revPBE+D3 relaxation (12 atoms, 4×4×4 k-mesh, 6 steps): 46 s on 4 vCPUs (Intel Xeon).", "revPBE+D3 single point with band energies, 2 runs (12 atoms, 4×4×4 k-mesh): 6 s (bands at 6 k-points) and 16 s (bands at 44 k-points) on 4 vCPUs (Intel Xeon).", "s-dftd3, D3 dispersion energies at several volumes (12 atoms): 1 s on 4 vCPUs (AMD EPYC).", "Together these used 5.5 vCPU-minutes."]}}